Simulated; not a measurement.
{"formula": "SrGe2O5", "space_group": "P-1", "property": "lattice thermal conductivity", "of": {"temperature_K": 600}, "method": {"name": "the phonons' Boltzmann equation with three-phonon, four-phonon and isotope scattering, and wave-like tunnelling between branches, on forces from r²SCAN", "program": "The DFT code, phono3py 4.13 and FourPhonon 1.3, with our own scripts for the force constants", "known_error": "In our test of r²SCAN near 300 K on 7 crystals with such strongly damped phonons, it was typically a factor of 1.4 from the measured value, and mostly too low."}, "notes": ["The crystal is taken as perfectly ordered, and any mixing of its elements on one kind of site, as in a solid solution, would usually lower the conductivity, and greatly if their masses differ widely.", "The conductivity is a mean over directions, for the perfect lattice as it is at 0 K, whether or not that survives to this temperature.", "The force constants were fitted to the forces in 142 randomly displaced supercells, with Born charges found by perturbation theory with r²SCAN.", "The strongest bonds set the cubic forces' share, which says little of a loosely held atom.", "The carriers' medians are weighted by the heat that each mode carries, and that of the free path needn't be the product of the other two. These medians follow whichever modes still carry the heat, so more scattering can raise them.", "Branches are counted from the lowest at each wavevector.", "The phonons' mesh has 441 wavevectors, and a listed mode's share of the heat is that of all its equivalent wavevectors together. The modes nearest Γ also stand for the longer waves that the mesh misses, so their shares, and those of the lowest frequencies, depend on the mesh.", "Tunnelling between branches is in the conductivity, and is left out of the shares of the heat and of the medians.", "The grains' walls are taken to scatter every phonon. The values by axis within one grain have the bulk crystal's tunnelling.", "An element's sites are numbered in the order in which the structure lists them.", "Wavevectors q are in the reciprocal axes of the conventional cell.", "The remaining notes are on the crystal's structure and ground state.", "The gap in r²SCAN is typically 20 to 30% too narrow, by our tests."], "caution": "Some of these results are doubtful; see the notes after them.", "structure": {"cell": {"a": 5.565, "b": 5.632, "c": 6.936, "alpha": 105.64, "beta": 101.31, "gamma": 106.67}, "sites": [["Sr", "2i", 0.3459, 0.6777, 0.2216], ["Ge", "1a", 0, 0, 0], ["Ge", "1b", 0, 0, 0.5], ["Ge", "2i", 0.3018, 0.6818, 0.7314], ["O", "2i", 0.0385, 0.9141, 0.2362], ["O", "2i", 0.0797, 0.695, 0.8798], ["O", "2i", 0.2444, 0.3592, 0.5698], ["O", "2i", 0.2899, 0.8852, 0.5803], ["O", "2i", 0.3885, 0.2244, 0.0834]], "relaxed_in": "r²SCAN", "starting_structure": "a guess, made by putting other elements into another crystal's structure, and relaxing or resizing it with learned potentials"}, "values": {"conductivity_W_per_m_K": 2.7, "conductivity_by_axis_W_per_m_K": {"a": 2.5, "b": 2.7, "c": 3.0}, "principal_conductivities_W_per_m_K": [2.4, 2.7, 3.1], "isotopically_pure_conductivity_W_per_m_K": 2.7, "conductivity_in_100_nm_grains_W_per_m_K": 2.4, "conductivity_by_axis_within_one_100_nm_grain_W_per_m_K": {"a": 2.2, "b": 2.4, "c": 2.5}, "frequency_below_which_heat_is_carried_in_100_nm_grains_cm-1": {"50%": 83, "90%": 365}, "percent_of_heat_by_the_lowest_three_branches_in_100_nm_grains": 59, "lattice_thermal_diffusivity_mm2_per_s": 0.86, "isochoric_heat_capacity_MJ_per_m3_K": 3.17, "heat_carriers": {"median_free_path_nm": 8.7, "median_speed_km_per_s": 3.2, "median_lifetime_ps": 2.5, "percent_of_heat_capacity_that_carries_half_the_heat": 0.76}, "frequency_below_which_heat_is_carried_cm-1": {"50%": 68, "90%": 319}, "percent_of_heat_by_frequency_cm-1": {"0 to 50": 26, "50 to 100": 40, "100 to 150": 11, "150 to 200": 7, "200 to 250": 4, "250 to 300": 2, "300 to 350": 2, "350 to 400": 2, "400 to 450": 1, "450 to 500": 1, "over 500": 4}, "percent_of_heat_by_branch": {"1": 19, "2": 27, "3": 20, "4": 5, "5": 2, "6": 1, "7 to 48": 25}, "modes_that_carry_the_most_heat": [{"branch": 3, "at": "q = (0, 0, 1/7)", "equivalent_wavevectors": 2, "frequency_cm-1": 52, "speed_km_per_s": 6.7, "lifetime_ps": 18, "percent_of_heat": 6.4}, {"branch": 2, "at": "q = (1/9, 0, 0)", "equivalent_wavevectors": 2, "frequency_cm-1": 31, "speed_km_per_s": 4.3, "lifetime_ps": 21, "percent_of_heat": 3.0}, {"branch": 3, "at": "q = (0, 1/7, −1/7)", "equivalent_wavevectors": 2, "frequency_cm-1": 59, "speed_km_per_s": 5.8, "lifetime_ps": 8.0, "percent_of_heat": 2.6}, {"branch": 2, "at": "q = (0, 1/7, −1/7)", "equivalent_wavevectors": 2, "frequency_cm-1": 40, "speed_km_per_s": 4.1, "lifetime_ps": 12, "percent_of_heat": 1.9}, {"branch": 1, "at": "q = (1/9, 0, 0)", "equivalent_wavevectors": 2, "frequency_cm-1": 22, "speed_km_per_s": 3.0, "lifetime_ps": 27, "percent_of_heat": 1.8}, {"branch": 1, "at": "q = (1/9, 0, −1/7)", "equivalent_wavevectors": 2, "frequency_cm-1": 28, "speed_km_per_s": 3.7, "lifetime_ps": 16, "percent_of_heat": 1.7}, {"branch": 3, "at": "q = (1/9, −1/7, 0)", "equivalent_wavevectors": 2, "frequency_cm-1": 67, "speed_km_per_s": 5.9, "lifetime_ps": 5.0, "percent_of_heat": 1.7}, {"branch": 2, "at": "q = (1/9, −1/7, 1/7)", "equivalent_wavevectors": 2, "frequency_cm-1": 44, "speed_km_per_s": 4.1, "lifetime_ps": 12, "percent_of_heat": 1.5}], "heat_capacity_weighted_anharmonic_linewidth_percent_of_frequency": 4.6, "cubic_forces_at_classical_thermal_displacements_percent_of_harmonic": 21, "four_phonon_percent_of_heat_carrying_phonons_scattering": 11, "tunnelling_percent_of_conductivity": 26}, "ground_state": {"method": "r²SCAN", "program": "dft", "energy_above_hull_meV_per_atom": 10, "magnetic_order": "none"}, "notes_on_the_results": {"notes": ["The direction of the lowest principal value lies 30° from the normal to b and c.", "The conductivity would be 10% higher without four-phonon scattering, and unchanged in the relaxation-time approximation.", "Our own correction for the longest sound waves, which phono3py's mesh samples poorly, gives 11% of the conductivity.", "Tunnelling isn't calculated again for the mean values without four-phonon scattering, with one isotope of each element and in grains, but is held at 0.70 W/(m K).", "By the fitted force constants, the lowest optical mode at Γ is 78 cm⁻¹, with 67% of its kinetic energy on Sr, 17% on Ge (17% on Ge3) and 16% on O; and the lowest mode of the waves that double the cell, at q = (0, 1/2, 0), is 62 cm⁻¹, moving the atoms mostly along c, with 43% of its kinetic energy on Sr, 35% on Ge (15% on Ge3 and 11% on Ge1) and 21% on O.", "At 600 K its phonons are strongly damped. Heat then also shifts their frequencies, which is left out, and can change the value by a third or more.", "A separate calculation of its harmonic spectrum, by frozen waves, found no imaginary mode at its own wavevectors."]}, "run_times": {"this_property": ["Drawing of randomly displaced supercells: 3 s on 4 vCPUs (AMD EPYC).", "r²SCAN single point, 106 runs: from 8 s (80 atoms, 4 k-points) to 34 s (80 atoms, 2×2×2 k-mesh) on 16 vCPUs, summing to 24 min.", "r²SCAN single point, 40 runs: from 14 s (48 atoms, 6 k-points) to 28 s (48 atoms, 2×2×2 k-mesh) on 4 vCPUs (AMD EPYC), summing to 14 min.", "r²SCAN DFPT permittivity and Born charges with their ground state (16 atoms, 48 k-points, further k-points of its own for the field's response): 23 s on 16 vCPUs (AMD EPYC).", "phono3py and FourPhonon, phonon Boltzmann transport with three-phonon scattering and randomly sampled four-phonon processes, after a fit of force constants to given forces (16 atoms, 441 three-phonon q-points): 10 min on 16 vCPUs (AMD EPYC).", "Together these used 10 vCPU-hours."]}}